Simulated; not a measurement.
{"formula": "Li2UMo2O10", "space_group": "P-1", "property": "Seebeck coefficient against doping and temperature", "of": {"carriers": "electrons"}, "method": {"name": "Boltzmann equation at a constant relaxation time, on HSE06's bands with spin–orbit coupling, as our own script fitted them to its levels and r²SCAN's", "program": "The DFT code and BoltzTraP2 26.3.1", "known_error": "In our only tests with gaps over 1 eV in r²SCAN, on three oxides and TiCoSb, whose gaps reach 2.2 eV, it fell short of all 14 measured coefficients, typically by a third."}, "notes": ["BoltzTraP2 interpolated the bands from 98 k-points that symmetry leaves distinct, and misses further points near the edges by about 1 meV.", "Each mass is that of one parabolic band with as many electrons and the same conductivity or Seebeck coefficient.", "While one sign of carrier conducts, the coefficient depends on how the relaxation time changes with energy, and not on its length. The second set of values has scattering in proportion to the density of states, which in doped crystals missed measurements by more, nearly always falling short, and sometimes had the wrong sign.", "The highest power factor is sought among the dopings of 10¹⁷ to 10²¹ per cm³ that give the coefficient the carriers' own sign, and leave the Fermi level within 0.5 eV of the gap.", "Doping only moves the Fermi level in the static crystal's bands, which is crude at 10²¹ per cm³. Phonon drag and polarons are left out, and whether the crystal can be so doped or so heated isn't calculated.", "The remaining notes are on the crystal's structure and ground state.", "Where empty 5f levels set the gap, that in r²SCAN can be far narrower than a hybrid functional's, and we haven't tested it against measurement.", "With spin–orbit coupling a gap in r²SCAN is usually too narrow, so it needn't be nearer the real one than the gap without."], "caution": "Some of these results are doubtful; see the notes after them.", "values": {"net_doping_per_cm3": [1e+18, 1e+19, 1e+20, 1e+21], "seebeck_coefficient_microvolt_per_K": {"300 K": [-748, -549, -350, -142], "600 K": [-771, -573, -374, -168], "900 K": [-788, -590, -391, -187]}, "seebeck_coefficient_with_scattering_by_density_of_states_microvolt_per_K": {"300 K": [-751, -553, -354, -145], "600 K": [-769, -571, -372, -165], "900 K": [-784, -586, -387, -182]}, "seebeck_coefficient_by_axis_microvolt_per_K": {"best conducting": {"300 K": [-750, -552, -352, -144], "600 K": [-772, -573, -374, -169], "900 K": [-788, -590, -391, -187]}, "second": {"300 K": [-710, -511, -312, -103], "600 K": [-753, -554, -355, -152], "900 K": [-780, -582, -383, -181]}, "third": {"300 K": [-742, -544, -345, -141], "600 K": [-783, -585, -386, -185], "900 K": [-803, -605, -406, -204]}}, "conductivity_over_relaxation_time_1e18_per_ohm_m_s": {"300 K": [0.0029, 0.029, 0.29, 2.6], "600 K": [0.0016, 0.016, 0.16, 1.4], "900 K": [0.001, 0.01, 0.099, 0.88]}, "conductivity_over_relaxation_time_by_axis_1e18_per_ohm_m_s": {"best conducting": {"300 K": [0.0082, 0.082, 0.81, 7.4], "600 K": [0.0046, 0.046, 0.45, 4.0], "900 K": [0.0028, 0.028, 0.28, 2.5]}, "second": {"300 K": [0.00054, 0.0054, 0.053, 0.4], "600 K": [0.00024, 0.0024, 0.023, 0.19], "900 K": [0.00014, 0.0014, 0.014, 0.12]}, "third": {"300 K": [8.5e-05, 0.00085, 0.0084, 0.072], "600 K": [4.9e-05, 0.00049, 0.0048, 0.043], "900 K": [3.2e-05, 0.00032, 0.0032, 0.029]}}, "fermi_level_above_the_conduction_band_bottom_eV": {"300 K": [-0.19, -0.13, -0.07, 0.0], "600 K": [-0.41, -0.29, -0.17, -0.04], "900 K": [-0.65, -0.47, -0.29, -0.11]}, "conductivity_mass_in_electron_masses": {"300 K": [9.6, 9.6, 9.7, 11], "600 K": [17, 17, 18, 20], "900 K": [28, 28, 29, 32]}, "seebeck_mass_in_electron_masses": {"300 K": [7.2, 7.2, 7.0, 5.6], "600 K": [4.3, 4.3, 4.2, 3.6], "900 K": [3.3, 3.3, 3.2, 2.9]}, "highest_power_factor_over_relaxation_time_1e10_W_per_m_K2_s": {"300 K": 6.0, "600 K": 4.2, "900 K": 3.1}, "doping_at_that_power_factor_per_cm3": {"300 K": 5e+20, "600 K": 7e+20, "900 K": 8e+20}, "seebeck_coefficient_at_that_power_factor_microvolt_per_K": {"300 K": -200, "600 K": -204, "900 K": -205}, "gap_of_these_bands_eV": 4.3}, "structure": {"cell": {"a": 5.391, "b": 5.814, "c": 8.241, "alpha": 108.1, "beta": 100.44, "gamma": 104.6}, "sites": [["Li", "2i", 0.4768, 0.2148, 0.4263], ["U", "1a", 0, 0, 0], ["Mo", "2i", 0.0813, 0.3459, 0.6949], ["O", "2i", 0.0235, 0.6256, 0.8243], ["O", "2i", 0.2085, 0.2072, 0.8439], ["O", "2i", 0.2215, 0.8724, 0.4555], ["O", "2i", 0.3043, 0.4316, 0.5777], ["O", "2i", 0.31, 0.061, 0.1593]], "relaxed_in": "r²SCAN", "starting_structure": "a measured one from the Crystallography Open Database"}, "ground_state": {"method": "r²SCAN", "program": "dft", "energy_above_hull_meV_per_atom": 0, "magnetic_order": "none"}, "notes_on_the_results": {"notes": ["The electrons are so heavy that they may hop rather than move in bands, which the calculation assumes.", "The bands are r²SCAN's, corrected by a fit to HSE06's own levels at 42 k-points. Near the edges the fit misses a point that is left out of it by about 4 meV, on average.", "The bands have a gap of 4.30 eV, against a gap of 2.51 eV in r²SCAN with spin–orbit coupling. HSE06 places f bands only roughly, so these results would be unreliable if the narrow f bands of U lay near a band edge, which this calculation doesn't tell.", "Within 0.3 eV of their bottom, the conduction bands have minima at the zone-boundary point k = (0, 0, 0.5) (one valley) and at Γ (one valley, 0.17 eV higher). Here k is in the reciprocal axes of the conventional cell. Valleys with a barrier of under 15 meV between them count as one.", "The electrons are so heavy that their band is probably the f band of U, so these values are unreliable.", "The values without an axis are for grains of all orientations side by side. In so low a symmetry the axes are the conductivity's principal ones, which are found anew at each doping and temperature. It can conduct under 5% as well along the second and along the third as it does at best, so the coefficient there is of little use."]}, "run_times": {"this_property": ["r²SCAN+SOC single point with band energies, 4 runs (15 atoms, 60 k-points): from 13 s (bands at 10 k-points) to 34 s (bands at 98 k-points) on 16 vCPUs (AMD EPYC), summing to 88 s.", "Gaussian-process model of a hybrid's correction to the bands, 3 runs: 1 to 2 s each on 4 vCPUs (AMD EPYC), summing to 4 s.", "HSE06+SOC single point with band energies, 2 runs (15 atoms, 18 k-points, light settings): 8.1 min (bands at 14 k-points) and 9.2 min (bands at 18 k-points) on 16 vCPUs (AMD EPYC).", "BoltzTraP2, band interpolation and Boltzmann transport (15 atoms, 14 bands, 98 irreducible k-points): 5 s on 4 vCPUs (AMD EPYC).", "BoltzTraP2, band interpolation and search for valleys (15 atoms, 14 bands, 98 irreducible k-points): 2 s on 4 vCPUs (AMD EPYC).", "Together these used 5.0 vCPU-hours."]}}